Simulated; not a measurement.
{"formula": "ZnIn2Te2S2", "space_group": "P1", "property": "Seebeck coefficient against doping and temperature", "of": {"carriers": "holes"}, "method": {"name": "Boltzmann equation at a constant relaxation time, on HSE06's bands with spin–orbit coupling, as our own script fitted them to its levels and r²SCAN's", "program": "The DFT code and BoltzTraP2 26.3.1", "known_error": "In our only tests with gaps over 1 eV in r²SCAN, on three oxides and TiCoSb, whose gaps reach 2.2 eV, it fell short of all 14 measured coefficients, typically by a third."}, "notes": ["BoltzTraP2 interpolated the bands from 477 k-points that symmetry leaves distinct, and misses further points near the edges by about 1 meV.", "Each mass is that of one parabolic band with as many holes and the same conductivity or Seebeck coefficient.", "The values without an axis are for grains of all orientations side by side. In so low a symmetry the axes are the conductivity's principal ones, which are found anew at each doping and temperature.", "While one sign of carrier conducts, the coefficient depends on how the relaxation time changes with energy, and not on its length. The second set of values has scattering in proportion to the density of states, which in doped crystals missed measurements by more, nearly always falling short, and sometimes had the wrong sign.", "The highest power factor is sought among the dopings of 10¹⁷ to 10²¹ per cm³ that give the coefficient the carriers' own sign, and leave the Fermi level within 0.5 eV of the gap.", "Doping only moves the Fermi level in the static crystal's bands, which is crude at 10²¹ per cm³. Phonon drag and polarons are left out, and whether the crystal can be so doped or so heated isn't calculated.", "The remaining notes are on the crystal's structure and ground state.", "The gap in r²SCAN+rVV10 is typically 20 to 30% too narrow, by our tests."], "caution": "Some of these results are doubtful; see the notes after them.", "values": {"net_doping_per_cm3": [1e+18, 1e+19, 1e+20, 1e+21], "seebeck_coefficient_microvolt_per_K": {"300 K": [447, 255, 104, 33], "600 K": [558, 362, 183, 68], "900 K": [628, 430, 242, 99]}, "seebeck_coefficient_with_scattering_by_density_of_states_microvolt_per_K": {"300 K": [375, 186, 46, -4], "600 K": [476, 280, 105, 2], "900 K": [540, 343, 156, 19]}, "seebeck_coefficient_by_axis_microvolt_per_K": {"best conducting": {"300 K": [447, 255, 102, 28], "600 K": [553, 357, 177, 60], "900 K": [620, 422, 234, 91]}, "second": {"300 K": [443, 253, 108, 43], "600 K": [567, 371, 196, 82], "900 K": [644, 446, 259, 112]}, "third": {"300 K": [454, 264, 120, 52], "600 K": [590, 395, 220, 98], "900 K": [674, 477, 289, 131]}}, "conductivity_over_relaxation_time_1e18_per_ohm_m_s": {"300 K": [0.063, 0.61, 5.1, 28], "600 K": [0.049, 0.48, 4.3, 27], "900 K": [0.039, 0.39, 3.6, 24]}, "conductivity_over_relaxation_time_by_axis_1e18_per_ohm_m_s": {"best conducting": {"300 K": [0.15, 1.5, 12, 61], "600 K": [0.12, 1.1, 10, 57], "900 K": [0.089, 0.88, 8.2, 51]}, "second": {"300 K": [0.028, 0.27, 2.2, 16], "600 K": [0.022, 0.22, 2.0, 15], "900 K": [0.019, 0.19, 1.8, 14]}, "third": {"300 K": [0.0098, 0.097, 0.87, 8.5], "600 K": [0.0089, 0.089, 0.86, 8.3], "900 K": [0.0086, 0.086, 0.85, 7.8]}}, "undoped_seebeck_coefficient_microvolt_per_K": {"900 K": -508}, "undoped_seebeck_coefficient_with_scattering_by_density_of_states_microvolt_per_K": {"900 K": -922}, "undoped_seebeck_coefficient_by_axis_microvolt_per_K": {"best conducting": {"900 K": -224}, "second": {"900 K": -746}, "third": {"900 K": -846}}, "undoped_conductivity_over_relaxation_time_1e18_per_ohm_m_s": {"900 K": 0.00011}, "undoped_conductivity_over_relaxation_time_by_axis_1e18_per_ohm_m_s": {"best conducting": {"900 K": 0.00016}, "second": {"900 K": 9.3e-05}, "third": {"900 K": 7e-05}}, "undoped_carriers_of_each_sign_per_cm3": {"900 K": 660000000000000.0}, "fermi_level_below_the_valence_band_top_eV": {"300 K": [-0.07, 0.0, 0.09, 0.31], "600 K": [-0.2, -0.08, 0.06, 0.29], "900 K": [-0.37, -0.19, 0.0, 0.26]}, "conductivity_mass_in_electron_masses": {"300 K": [0.45, 0.46, 0.55, 0.99], "600 K": [0.57, 0.58, 0.65, 1.1], "900 K": [0.72, 0.73, 0.78, 1.2]}, "seebeck_mass_in_electron_masses": {"300 K": [0.69, 0.71, 0.81, 1.1], "600 K": [0.82, 0.83, 0.89, 1.2], "900 K": [0.94, 0.95, 0.99, 1.2]}, "highest_power_factor_over_relaxation_time_1e10_W_per_m_K2_s": {"300 K": 5.6, "600 K": 15, "900 K": 26}, "doping_at_that_power_factor_per_cm3": {"300 K": 6e+19, "600 K": 2e+20, "900 K": 4e+20}, "seebeck_coefficient_at_that_power_factor_microvolt_per_K": {"300 K": 128, "600 K": 135, "900 K": 146}, "gap_of_these_bands_eV": 1.7}, "structure": {"cell": {"a": 5.654, "b": 5.936, "c": 7.127, "alpha": 67.29, "beta": 66.62, "gamma": 89.88}, "sites": [["Zn", "1a", 0, 0, 0], ["In", "1a", 0.2737, 0.7733, 0.5093], ["In", "1a", 0.4928, 0.5381, 0.0169], ["Te", "1a", 0.063, 0.1518, 0.2833], ["Te", "1a", 0.8631, 0.3711, 0.7302], ["S", "1a", 0.3731, 0.9038, 0.7688], ["S", "1a", 0.6528, 0.6617, 0.2485]], "relaxed_in": "r²SCAN+rVV10", "starting_structure": "a calculated one from the Open Quantum Materials Database"}, "ground_state": {"method": "r²SCAN+rVV10", "program": "dft", "energy_above_hull_meV_per_atom": 46, "magnetic_order": "none"}, "notes_on_the_results": {"notes": ["The bands are r²SCAN's, corrected by a fit to HSE06's own levels at 49 k-points. Near the edges the fit misses a point that is left out of it by about 2 meV, on average.", "The bands have a gap of 1.70 eV, against a gap of 1.33 eV in r²SCAN with spin–orbit coupling.", "Within 0.3 eV of their top, the valence bands have maxima at Γ (one valley).", "The undoped values hang on the gap, and the coefficient above all on the assumption that electrons and holes have the same relaxation time. At 900 K they hold only for a perfect crystal, since a real one's defects can outnumber so few carriers. At 900 K the coefficient can be tens of μV/K off, since the sums count no state over 18 kT from the Fermi level. At 300 and 600 K the gap is too wide for the sums to give them."]}, "run_times": {"this_property": ["r²SCAN single point (7 atoms, 4×4×4 k-mesh): 13 s on 4 vCPUs (AMD EPYC).", "r²SCAN single point (7 atoms, 245 k-points): 9 s on 16 vCPUs (AMD EPYC).", "r²SCAN single point with band energies (7 atoms, 4×4×4 k-mesh, bands at 148 k-points): 14 s on 16 vCPUs (AMD EPYC).", "r²SCAN single point with band energies (7 atoms, 4×4×4 k-mesh, bands at 7 k-points): 14 s on 4 vCPUs (AMD EPYC).", "r²SCAN+SOC single point with band energies, 6 runs (7 atoms, 4×4×4 k-mesh): from 25 s (bands at 19 k-points) to 79 s (bands at 104 k-points) on 16 vCPUs (Intel Xeon), summing to 4.8 min.", "Gaussian-process model of a hybrid's correction to the bands, 3 runs: 2 s each on 4 vCPUs, summing to 6 s.", "HSE06+SOC single point with band energies, 2 runs (7 atoms, 36 k-points, light settings): 3.2 min (bands at 12 k-points) and 4.4 min (bands at 18 k-points) on 16 vCPUs (Intel Xeon).", "BoltzTraP2, band interpolation and Boltzmann transport (7 atoms, 10 bands, 477 irreducible k-points): 12 s on 4 vCPUs (AMD EPYC).", "BoltzTraP2, band interpolation and search for valleys (7 atoms, 10 bands, 477 irreducible k-points): 8 s on 4 vCPUs (AMD EPYC).", "Together these used 3.5 vCPU-hours."]}}